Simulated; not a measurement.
{"formula": "Ba3WO6", "space_group": "R-3", "property": "surface energy and band edges", "of": {"face": "(1 1 -2 0)", "termination": "half a plane of Ba, with BaO2 at 0.99 Å beneath it as cut"}, "method": {"name": "r²SCAN on a slab", "program": "dft"}, "notes": ["The cut leaves half of one plane on each side, and a face that ends in a whole plane can have very different values.", "The cut breaks 16.7 Ba–O (2.67 to 2.75 Å) bonds per nm², for the two new faces together.", "The slab is bare and stoichiometric. A learned potential (PET-OMat) chose its cut and starting positions, from which r²SCAN relaxed it, with its middle held.", "The values leave out spin–orbit coupling.", "The remaining notes are on the crystal's structure and ground state.", "In a wide-gap oxide of Ti, V, Nb, Ta, Mo or W, the gap in r²SCAN is typically 0 to 15% below the measured edge of absorption, by our tests."], "caution": "Some of these results are doubtful; see the notes after them.", "structure": {"cell": {"a": 10.314, "c": 12.033}, "sites": [["Ba", "18f", 0.0392, 0.269, 0.2076], ["W", "3a", 0, 0, 0], ["W", "3b", 0, 0, 0.5], ["O", "18f", 0.0245, 0.1633, 0.9059], ["O", "18f", 0.0229, 0.1674, 0.4105]], "relaxed_in": "r²SCAN", "starting_structure": "a calculated one from the Alexandria database", "slab": {"atoms": 60, "thickness_A": 15.5, "surface_cell": {"a": 7.18, "b": 9.99, "gamma": 92.6}}}, "values": {"surface_energy_J_per_m2": null, "ionisation_energy_eV": null, "electron_affinity_eV": null}, "ground_state": {"method": "r²SCAN", "program": "dft", "energy_above_hull_meV_per_atom": 66, "magnetic_order": "none"}, "notes_on_the_results": {"notes": ["More than 3.5 Å below the face, neighbouring atoms move 0.7 Å against each other as the slab relaxes, so it may no longer be a piece of this crystal. So its figures are unreliable, and none is given as a value.", "The remaining notes are on the crystal's structure and ground state.", "The crystal lies 66 meV per atom above another structure of this formula, one built by analogy with a form of Sr₃WO₆, in space group P1."], "on_the_method": {"known_error": "None applies, since it gives no value."}}, "run_times": {"this_property": ["The learned potential PET-OMat, first guess at the structure, which DFT may not use (20 atoms): 13 s on 4 vCPUs (AMD EPYC).", "The learned potential PET-OMat, screening and relaxations of candidate slabs, 5 runs: from 2.9 min (at most 128 atoms, 1 face) to 15 min (at most 128 atoms, 13 faces) on 16 vCPUs, summing to 32 min.", "r²SCAN relaxation in a fixed cell, 6 runs (cell with vacuum): from 30 s (40 atoms, 6 k-points, 8 steps) to 3.9 min (100 atoms, 3 k-points, 12 steps) on 16 vCPUs, summing to 8.8 min.", "r²SCAN single point, 15 runs: from 11 s (40 atoms, 24 k-points) to 8.5 min (120 atoms, 32 k-points, cell with vacuum) on 16 vCPUs, summing to 21 min.", "r²SCAN single point, 4 runs (20 atoms): from 12 s (30 k-points) to 26 s (45 k-points) on 4 vCPUs, summing to 66 s.", "r²SCAN single point with band energies, 3 runs (cell with vacuum): from 77 s (60 atoms, 9 k-points, bands at 17 k-points) to 2.7 min (160 atoms, 3 k-points, bands at 11 k-points) on 16 vCPUs, summing to 5.9 min.", "r²SCAN single point with band energies (20 atoms, 3×3×3 k-mesh, bands at 1 k-point): 8 s on 4 vCPUs (AMD EPYC).", "HSE06 single point with band energies (20 atoms, 3×3×3 k-mesh, bands at 2 k-points): 27 s on 16 vCPUs (AMD EPYC).", "HSE06 single point, 2 runs (cell with vacuum): 1.8 min (60 atoms, 4 k-points) and 2.3 min (100 atoms, 2 k-points) on 16 vCPUs.", "Together these used 19 vCPU-hours.", "These runs were for 5 cuts of its faces together."]}}